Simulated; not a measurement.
{"formula": "ZnMn2(PO4)2", "space_group": "C2/c", "property": "band gap", "method": {"name": "HSE06, without phonons or spin–orbit coupling", "program": "dft"}, "notes": ["Whether the gap is direct is judged in the zone of the magnetic cell, which is twice as large as the crystal's primitive cell and folds its bands.", "Excitations within a partly filled d shell can absorb light far below this gap.", "The remaining notes are on the crystal's structure and ground state.", "r²SCAN+U can choose the wrong magnetic order, or give one to a crystal that really has none."], "values": {"band_gap_eV": 4.24, "gap_type": "indirect, but nearly direct", "least_direct_gap_eV": 4.27, "sizes_of_the_largest_moments_within_atomic_spheres_μB": {"Mn": 4.22}}, "structure": {"cell": {"a": 15.92, "b": 4.918, "c": 17.08, "beta": 115.59}, "sites": [["Zn", "8f", 0.2374, 0.066, 0.1666], ["Mn", "4a", 0, 0, 0], ["Mn", "4e", 0, 0.6912, 0.25], ["Mn", "8f", 0.1358, 0.4272, 0.9631], ["P", "8f", 0.1013, 0.4717, 0.6329], ["P", "8f", 0.1565, 0.052, 0.3773], ["O", "8f", 0.0123, 0.4754, 0.6471], ["O", "8f", 0.0788, 0.35, 0.0519], ["O", "8f", 0.1049, 0.0387, 0.7839], ["O", "8f", 0.1019, -0.0084, 0.9326], ["O", "8f", 0.1221, 0.1799, 0.6124], ["O", "8f", 0.1838, 0.3568, 0.3841], ["O", "8f", 0.1872, 0.4094, 0.2104], ["O", "8f", 0.2446, 0.1313, 0.9186]], "relaxed_in": "r²SCAN+U (U = 1.7 eV on Mn)", "starting_structure": "a calculated one from the Materials Project"}, "ground_state": {"method": "r²SCAN+U", "program": "dft", "energy_above_hull_meV_per_atom": 42, "band_gap_eV": 3.17, "magnetic_order": "antiferromagnetic"}, "notes_on_the_results": {"on_the_method": {"known_error": "We have no test on such salts of divalent manganese, and in our tests on ten ionic halides without moments, to which it gave 4 to 6 eV, HSE06 was 1.1 to 2.6 eV narrower than the measured band gap."}}, "run_times": {"this_property": ["HSE06 single point (104 atoms, 4 k-points, spin-polarised): 1.8 min on 32 vCPUs (Intel Xeon)."]}}